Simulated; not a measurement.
{"formula": "Sc2RuGa", "space_group": "P4/mmm", "property": "plasma frequency and Fermi velocity", "method": {"name": "r²SCAN", "program": "The DFT code and BoltzTraP2 26.3.1", "known_error": "In our tests on 28 metals, its plasma frequencies missed the measured ones by 13% in the median and were mostly too high, most of all in the magnets Fe and FeSn, at 1.7 and 2.6 times the measured."}, "notes": ["BoltzTraP2 interpolated the bands from 273 irreducible k-points. The sums over the Fermi surface are at 300 K, without spin–orbit coupling. The plasma frequency is Drude's, unscreened. All electrons are taken to have one mean free path λ, which isn't calculated. Correlations that make electrons heavier are left out."], "caution": "The crystal's structure or ground state is in some doubt; see the notes after the results.", "values": {"plasma_frequency_eV": 4.66, "rms_fermi_velocity_1e5_m_per_s": 5.71, "resistivity_times_mean_free_path_1e-16_ohm_m2": 14.0, "lowest_plasma_frequency_eV": 4.3, "highest_plasma_frequency_eV": 4.82, "resistivity_times_mean_free_path_along_best_axis_1e-16_ohm_m2": 12.8, "resistivity_times_mean_free_path_along_worst_axis_1e-16_ohm_m2": 17.6}, "structure": {"cell": {"a": 4.559, "c": 3.335}, "sites": [["Sc", "2e", 0, 0.5, 0.5], ["Ru", "1a", 0, 0, 0], ["Ga", "1c", 0.5, 0.5, 0]], "relaxed_in": "r²SCAN", "starting_structure": "a calculated one from the Open Quantum Materials Database"}, "ground_state": {"method": "r²SCAN", "program": "dft", "energy_above_hull_meV_per_atom": 47, "magnetic_order": "none"}, "notes_on_the_results": {"notes": ["The plasma frequency is 4.82 eV in the ab plane and 4.30 along c, with a root mean square of 4.66. On their own k-mesh, these sums have 0.44 states per eV and atom at the Fermi level.", "The resistivity times λ is 12.8 × 10⁻¹⁶ Ω m² in the ab plane and 17.6 along c, with a harmonic mean of 14.0.", "The remaining notes are on the crystal's structure and ground state.", "The crystal lies 47 meV per atom above another structure of this formula, one built by analogy with a form of Sc₂RuIn, in space group P4/mmm too but with its atoms arranged differently."]}, "run_times": {"this_property": ["r²SCAN single point with band energies, 3 runs (4 atoms, 576 k-points): from 11 s (bands at 320 k-points) to 14 s (bands at 273 k-points) on 4 vCPUs, summing to 37 s.", "BoltzTraP2, band interpolation and Boltzmann transport, 2 runs (4 atoms, 3 bands): 6 s (110 irreducible k-points) and 6 s (273 irreducible k-points) on 4 vCPUs (AMD EPYC).", "Together these used 3.3 vCPU-minutes."]}}